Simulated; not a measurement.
{"material": "amorphous La₀.₇Si₀.₃O₁.₆₅ on 4H-SiC", "family": "amorphous insulators on GaN and silicon carbide", "design": {"channel": "4H-SiC", "host": "La", "guest": "Si", "share": 0.3, "nitrogen": 0}, "what": "one periodic stack of amorphous La₀.₇Si₀.₃O₁.₆₅ and 4H-SiC(0001), with two interfaces", "formula": "La24C120H24O68Si130", "method": "Quenched from the melt with the learned potential PET-MAD, and partly relaxed in r²SCAN with the channel's inner planes held. The barriers use this stack's line-up, HSE06 edges for the channel, and dielectric-dependent PBE0 edges for the vibrating glass. The channel is two mirrored halves, whose backs are capped with hydrogen and face each other across a gap.", "check_against_measurements": {"summary": "Barriers for holes were compared with 18 photoemission values from three groups, mostly of simple oxides on GaN. A change of insulator within one group's values was 0.63 eV off, against 1.03 eV for predicting no change, but among the metal oxides alone it was hardly better than predicting no change. Barriers for electrons failed the same check (1.6 eV off, no better than no change), and oxynitrides, the interface's own dipole and the other properties are unchecked.", "properties": {"barrier for holes": {"bar": "missed, with an error in a change of 0.63 eV, where 0.5 was allowed and predicting no change gives 1.03", "least_change_taken_as_resolved": "0.65 eV"}}, "failed": {"barrier for electrons": "an error in a change of 1.63 eV, against a bar of 0.50 and 1.60 for predicting no change"}}, "known_limit": "Against 12 measured cases on GaN and SiC, ten of this method's conduction edges were within about 0.8 eV, as often high as low. MgO's was about 3 eV too low, and that of an oxide of Al and Ti 1.5 eV too high. So a change in the barrier for electrons between insulators was no better than predicting none.", "caveats": ["By our own rule, a cell is partly crystallised if its cations' strongest Bragg peak is over half a perfect crystal's. Glassy ones have 0.15 to 0.4 of it, and some lie between.", "The hybrid's gaps of these glasses can miss those of real films by about 2 eV either way. Silica's is 9.9 eV against a measured 8.9 (Afanas'ev and Stesmans, 2000), and MgO's barriers on GaN are 2.3 eV for holes and 0.1 for electrons, against a measured 1.2 and 2.8 (Supardan and colleagues, 2019)."], "quench_ps": 13.8, "partly_crystallised": false, "strongest_bragg_peak_of_the_cations": 0.372, "barriers_ev": {"electrons": 0.931, "holes": 1.962}, "r2scan_gap_at_one_k_point_ev": 2.621, "largest_force_left_ev_angstrom": 0.048, "structure_from_learned_potential": {"lattice_angstrom": [[9.228, 5.328, 0.0], [-9.228, 5.328, 0.0], [0.0, 0.0, 45.716]], "sites_fractional": [["Si", 0.9978, 0.4972, 0.5969], ["Si", 0.1617, 0.8283, 0.5989], ["Si", 0.0084, 0.0041, 0.5977], ["Si", 0.1652, 0.3337, 0.597], ["Si", 0.3298, 0.6621, 0.5988], ["Si", 0.3298, 0.1651, 0.598], ["Si", 0.4988, 0.4975, 0.6011], ["Si", 0.6684, 0.8344, 0.6009], ["Si", 0.496, 0.9973, 0.6003], ["Si", 0.6664, 0.3332, 0.601], ["Si", 0.8355, 0.6691, 0.6002], ["Si", 0.833, 0.1693, 0.6004], ["C", 0.1661, 0.6656, 0.585], ["C", 0.3295, 0.9965, 0.5861], ["C", 0.1686, 0.1701, 0.584], ["C", 0.3349, 0.4998, 0.5853], ["C", 0.4986, 0.8312, 0.5871], ["C", 0.4994, 0.332, 0.5865], ["C", 0.6666, 0.6657, 0.5873], ["C", 0.8361, 0.0014, 0.5869], ["C", 0.6637, 0.165, 0.5868], ["C", 0.8319, 0.5004, 0.5863], ["C", 0.9996, 0.833, 0.585], ["C", 0.9978, 0.3317, 0.5842], ["Si", 0.1669, 0.6667, 0.5438], ["Si", 0.3328, 0.9993, 0.5444], ["Si", 0.167, 0.1675, 0.5433], ["Si", 0.3341, 0.5002, 0.5441], ["Si", 0.4998, 0.8329, 0.5448], ["Si", 0.5001, 0.3334, 0.5447], ["Si", 0.6667, 0.6665, 0.5451], ["Si", 0.8336, 0.0002, 0.5448], ["Si", 0.6659, 0.1664, 0.5449], ["Si", 0.8325, 0.4999, 0.5445], ["Si", 0.9995, 0.8329, 0.5439], ["Si", 0.9991, 0.3326, 0.5436], ["C", 0.1667, 0.5, 0.5307], ["C", 0.3333, 0.8333, 0.5307], ["C", 0.1667, 1.0, 0.5307], ["C", 0.3333, 0.3333, 0.5307], ["C", 0.5, 0.6667, 0.5307], ["C", 0.5, 0.1667, 0.5307], ["C", 0.6667, 0.5, 0.5307], ["C", 0.8333, 0.8333, 0.5307], ["C", 0.6667, 1.0, 0.5307], ["C", 0.8333, 0.3333, 0.5307], ["C", 0.0, 0.6667, 0.5307], ["C", 0.0, 0.1667, 0.5307], ["Si", 0.1667, 0.5, 0.4893], ["Si", 0.3333, 0.8333, 0.4893], ["Si", 0.1667, 1.0, 0.4893], ["Si", 0.3333, 0.3333, 0.4893], ["Si", 0.5, 0.6667, 0.4893], ["Si", 0.5, 0.1667, 0.4893], ["Si", 0.6667, 0.5, 0.4893], ["Si", 0.8333, 0.8333, 0.4893], ["Si", 0.6667, 1.0, 0.4893], ["Si", 0.8333, 0.3333, 0.4893], ["Si", 0.0, 0.6667, 0.4893], ["Si", 0.0, 0.1667, 0.4893], ["C", 0.1667, 0.6667, 0.4755], ["C", 0.3333, 0.0, 0.4755], ["C", 0.1667, 0.1667, 0.4755], ["C", 0.3333, 0.5, 0.4755], ["C", 0.5, 0.8333, 0.4755], ["C", 0.5, 0.3333, 0.4755], ["C", 0.6667, 0.6667, 0.4755], ["C", 0.8333, 0.0, 0.4755], ["C", 0.6667, 0.1667, 0.4755], ["C", 0.8333, 0.5, 0.4755], ["C", 0.0, 0.8333, 0.4755], ["C", 0.0, 0.3333, 0.4755], ["Si", 0.1667, 0.6667, 0.4342], ["Si", 0.3333, 0.0, 0.4342], ["Si", 0.1667, 0.1667, 0.4342], ["Si", 0.3333, 0.5, 0.4342], ["Si", 0.5, 0.8333, 0.4342], ["Si", 0.5, 0.3333, 0.4342], ["Si", 0.6667, 0.6667, 0.4342], ["Si", 0.8333, 0.0, 0.4342], ["Si", 0.6667, 0.1667, 0.4342], ["Si", 0.8333, 0.5, 0.4342], ["Si", 0.0, 0.8333, 0.4342], ["Si", 0.0, 0.3333, 0.4342], ["C", 1.0, 0.5, 0.4206], ["C", 0.1667, 0.8333, 0.4206], ["C", 0.0, 0.0, 0.4206], ["C", 0.1667, 0.3333, 0.4206], ["C", 0.3333, 0.6667, 0.4206], ["C", 0.3333, 0.1667, 0.4206], ["C", 0.5, 0.5, 0.4206], ["C", 0.6667, 0.8333, 0.4206], ["C", 0.5, 1.0, 0.4206], ["C", 0.6667, 0.3333, 0.4206], ["C", 0.8333, 0.6667, 0.4206], ["C", 0.8333, 0.1667, 0.4206], ["Si", 1.0, 0.5, 0.3791], ["Si", 0.1667, 0.8333, 0.3791], ["Si", 0.0, 0.0, 0.3791], ["Si", 0.1667, 0.3333, 0.3791], ["Si", 0.3333, 0.6667, 0.3791], ["Si", 0.3333, 0.1667, 0.3791], ["Si", 0.5, 0.5, 0.3791], ["Si", 0.6667, 0.8333, 0.3791], ["Si", 0.5, 1.0, 0.3791], ["Si", 0.6667, 0.3333, 0.3791], ["Si", 0.8333, 0.6667, 0.3791], ["Si", 0.8333, 0.1667, 0.3791], ["C", 0.1667, 0.6667, 0.3653], ["C", 0.3333, 0.0, 0.3653], ["C", 0.1667, 0.1667, 0.3653], ["C", 0.3333, 0.5, 0.3653], ["C", 0.5, 0.8333, 0.3653], ["C", 0.5, 0.3333, 0.3653], ["C", 0.6667, 0.6667, 0.3653], ["C", 0.8333, 0.0, 0.3653], ["C", 0.6667, 0.1667, 0.3653], ["C", 0.8333, 0.5, 0.3653], ["C", 0.0, 0.8333, 0.3653], ["C", 0.0, 0.3333, 0.3653], ["H", 0.1667, 0.6667, 0.3419], ["H", 0.3333, 0.0, 0.3419], ["H", 0.1667, 0.1667, 0.3419], ["H", 0.3333, 0.5, 0.3419], ["H", 0.5, 0.8333, 0.3419], ["H", 0.5, 0.3333, 0.3419], ["H", 0.6667, 0.6667, 0.3419], ["H", 0.8333, 0.0, 0.3419], ["H", 0.6667, 0.1667, 0.3419], ["H", 0.8333, 0.5, 0.3419], ["H", 0.0, 0.8333, 0.3419], ["H", 0.0, 0.3333, 0.3419], ["Si", 0.999, 0.5041, 0.9986], ["Si", 0.1696, 0.8331, 0.999], ["Si", 0.0028, 0.0012, 0.9969], ["Si", 0.1648, 0.3355, 0.9998], ["Si", 0.3336, 0.6663, 0.9983], ["Si", 0.3392, 0.1624, 0.0], ["Si", 0.493, 0.4906, 0.9999], ["Si", 0.6687, 0.8364, 0.9993], ["Si", 0.5045, 0.0026, 0.0036], ["Si", 0.6677, 0.3368, 0.0022], ["Si", 0.8282, 0.6667, 0.9984], ["Si", 0.8346, 0.171, 0.0015], ["C", 0.1678, 0.6667, 0.0128], ["C", 0.3341, 0.9967, 0.0146], ["C", 0.1694, 0.1672, 0.0118], ["C", 0.3315, 0.5002, 0.0135], ["C", 0.5006, 0.8326, 0.0133], ["C", 0.4999, 0.3308, 0.0147], ["C", 0.6619, 0.665, 0.0126], ["C", 0.8371, 0.003, 0.0125], ["C", 0.6697, 0.1703, 0.0158], ["C", 0.8338, 0.5039, 0.0134], ["C", 0.0002, 0.8339, 0.0118], ["C", 0.9996, 0.3368, 0.0135], ["Si", 0.1669, 0.6666, 0.0546], ["Si", 0.3328, 0.9991, 0.0556], ["Si", 0.1669, 0.1665, 0.0542], ["Si", 0.3329, 0.5003, 0.0548], ["Si", 0.4997, 0.8322, 0.0551], ["Si", 0.4998, 0.333, 0.0556], ["Si", 0.6658, 0.6663, 0.0545], ["Si", 0.8345, 0.0004, 0.0547], ["Si", 0.6675, 0.1676, 0.0563], ["Si", 0.8338, 0.5013, 0.0549], ["Si", 1.0, 0.8336, 0.0541], ["Si", 0.0001, 0.3343, 0.0551], ["C", 0.1667, 0.5, 0.0687], ["C", 0.3333, 0.8333, 0.0687], ["C", 0.1667, 1.0, 0.0687], ["C", 0.3333, 0.3333, 0.0687], ["C", 0.5, 0.6667, 0.0687], ["C", 0.5, 0.1667, 0.0687], ["C", 0.6667, 0.5, 0.0687], ["C", 0.8333, 0.8333, 0.0687], ["C", 0.6667, 1.0, 0.0687], ["C", 0.8333, 0.3333, 0.0687], ["C", 0.0, 0.6667, 0.0687], ["C", 0.0, 0.1667, 0.0687], ["Si", 0.1667, 0.5, 0.1102], ["Si", 0.3333, 0.8333, 0.1102], ["Si", 0.1667, 1.0, 0.1102], ["Si", 0.3333, 0.3333, 0.1102], ["Si", 0.5, 0.6667, 0.1102], ["Si", 0.5, 0.1667, 0.1102], ["Si", 0.6667, 0.5, 0.1102], ["Si", 0.8333, 0.8333, 0.1102], ["Si", 0.6667, 1.0, 0.1102], ["Si", 0.8333, 0.3333, 0.1102], ["Si", 0.0, 0.6667, 0.1102], ["Si", 0.0, 0.1667, 0.1102], ["C", 0.1667, 0.6667, 0.1239], ["C", 0.3333, 0.0, 0.1239], ["C", 0.1667, 0.1667, 0.1239], ["C", 0.3333, 0.5, 0.1239], ["C", 0.5, 0.8333, 0.1239], ["C", 0.5, 0.3333, 0.1239], ["C", 0.6667, 0.6667, 0.1239], ["C", 0.8333, 0.0, 0.1239], ["C", 0.6667, 0.1667, 0.1239], ["C", 0.8333, 0.5, 0.1239], ["C", 0.0, 0.8333, 0.1239], ["C", 0.0, 0.3333, 0.1239], ["Si", 0.1667, 0.6667, 0.1652], ["Si", 0.3333, 0.0, 0.1652], ["Si", 0.1667, 0.1667, 0.1652], ["Si", 0.3333, 0.5, 0.1652], ["Si", 0.5, 0.8333, 0.1652], ["Si", 0.5, 0.3333, 0.1652], ["Si", 0.6667, 0.6667, 0.1652], ["Si", 0.8333, 0.0, 0.1652], ["Si", 0.6667, 0.1667, 0.1652], ["Si", 0.8333, 0.5, 0.1652], ["Si", 0.0, 0.8333, 0.1652], ["Si", 0.0, 0.3333, 0.1652], ["C", 1.0, 0.5, 0.1789], ["C", 0.1667, 0.8333, 0.1789], ["C", 0.0, 0.0, 0.1789], ["C", 0.1667, 0.3333, 0.1789], ["C", 0.3333, 0.6667, 0.1789], ["C", 0.3333, 0.1667, 0.1789], ["C", 0.5, 0.5, 0.1789], ["C", 0.6667, 0.8333, 0.1789], ["C", 0.5, 1.0, 0.1789], ["C", 0.6667, 0.3333, 0.1789], ["C", 0.8333, 0.6667, 0.1789], ["C", 0.8333, 0.1667, 0.1789], ["Si", 1.0, 0.5, 0.2203], ["Si", 0.1667, 0.8333, 0.2203], ["Si", 0.0, 0.0, 0.2203], ["Si", 0.1667, 0.3333, 0.2203], ["Si", 0.3333, 0.6667, 0.2203], ["Si", 0.3333, 0.1667, 0.2203], ["Si", 0.5, 0.5, 0.2203], ["Si", 0.6667, 0.8333, 0.2203], ["Si", 0.5, 1.0, 0.2203], ["Si", 0.6667, 0.3333, 0.2203], ["Si", 0.8333, 0.6667, 0.2203], ["Si", 0.8333, 0.1667, 0.2203], ["C", 0.1667, 0.6667, 0.2341], ["C", 0.3333, 0.0, 0.2341], ["C", 0.1667, 0.1667, 0.2341], ["C", 0.3333, 0.5, 0.2341], ["C", 0.5, 0.8333, 0.2341], ["C", 0.5, 0.3333, 0.2341], ["C", 0.6667, 0.6667, 0.2341], ["C", 0.8333, 0.0, 0.2341], ["C", 0.6667, 0.1667, 0.2341], ["C", 0.8333, 0.5, 0.2341], ["C", 0.0, 0.8333, 0.2341], ["C", 0.0, 0.3333, 0.2341], ["H", 0.1667, 0.6667, 0.2575], ["H", 0.3333, 0.0, 0.2575], ["H", 0.1667, 0.1667, 0.2575], ["H", 0.3333, 0.5, 0.2575], ["H", 0.5, 0.8333, 0.2575], ["H", 0.5, 0.3333, 0.2575], ["H", 0.6667, 0.6667, 0.2575], ["H", 0.8333, 0.0, 0.2575], ["H", 0.6667, 0.1667, 0.2575], ["H", 0.8333, 0.5, 0.2575], ["H", 0.0, 0.8333, 0.2575], ["H", 0.0, 0.3333, 0.2575], ["Si", 0.1804, 0.0494, 0.66], ["O", 0.1162, 0.4617, 0.6806], ["La", 0.9807, 0.5405, 0.8367], ["O", 0.3716, 0.9467, 0.8634], ["O", 0.747, 0.3858, 0.8274], ["O", 0.9904, 0.9157, 0.767], ["La", 0.5668, 0.2105, 0.8512], ["O", 0.3391, 0.667, 0.9619], ["O", 0.6679, 0.3415, 0.6366], ["O", 0.6434, 0.554, 0.7595], ["La", 0.8228, 0.7642, 0.7307], ["Si", 0.2535, 0.7748, 0.8685], ["O", 0.7159, 0.8506, 0.6993], ["O", 0.815, 0.1803, 0.9645], ["La", 0.3882, 0.8952, 0.8034], ["La", 0.5091, 0.672, 0.6739], ["O", 0.981, 0.6353, 0.6836], ["O", 0.667, 0.3226, 0.9659], ["O", 0.9682, 0.4662, 0.7336], ["Si", 0.6683, 0.1835, 0.9532], ["O", 0.9006, 0.8853, 0.8937], ["La", 0.8556, 0.0485, 0.7909], ["O", 0.8168, 0.6676, 0.9627], ["La", 0.4977, 0.3086, 0.6695], ["O", 0.8987, 0.1834, 0.7039], ["O", 0.4766, 0.9833, 0.6359], ["La", 0.5065, 0.6614, 0.7843], ["O", 0.0035, 0.0018, 0.9602], ["O", 0.2658, 0.6819, 0.8413], ["O", 0.9982, 0.51, 0.9629], ["La", 0.3171, 0.2084, 0.7932], ["O", 0.4181, 0.8461, 0.6883], ["O", 0.979, 0.6821, 0.7936], ["O", 0.6735, 0.8487, 0.9635], ["O", 0.3134, 0.0238, 0.6759], ["O", 0.0109, 0.3875, 0.8016], ["O", 0.235, 0.5386, 0.7649], ["Si", 0.0001, 0.7454, 0.6582], ["O", 0.607, 0.8926, 0.8125], ["O", 0.0125, 0.4952, 0.633], ["La", 0.3231, 0.4517, 0.8556], ["O", 0.0895, 0.7549, 0.8674], ["O", 0.3004, 0.631, 0.6355], ["O", 0.3314, 0.4573, 0.9071], ["O", 0.2635, 0.7177, 0.901], ["O", 0.1416, 0.8133, 0.6352], ["La", 0.1231, 0.4794, 0.927], ["O", 0.3714, 0.2472, 0.8463], ["O", 0.3918, 0.3236, 0.7428], ["O", 0.4136, 0.8395, 0.7566], ["O", 0.6712, 0.8403, 0.6363], ["Si", 0.1489, 0.4839, 0.6467], ["O", 0.5881, 0.519, 0.7027], ["La", 0.1253, 0.0025, 0.862], ["Si", 0.1509, 0.3982, 0.7856], ["O", 0.0368, 0.4039, 0.8714], ["O", 0.1525, 0.3376, 0.964], ["O", 0.3133, 0.1566, 0.6338], ["La", 0.873, 0.0313, 0.6659], ["O", 0.0456, 0.0203, 0.6329], ["O", 0.6013, 0.8334, 0.9], ["La", 0.8537, 0.367, 0.6888], ["O", 0.642, 0.1508, 0.919], ["La", 0.5201, 0.6469, 0.9342], ["Si", 0.9837, 0.2302, 0.8713], ["Si", 0.4468, 0.9895, 0.6707], ["O", 0.0363, 0.8958, 0.6762], ["O", 0.3537, 0.1464, 0.965], ["O", 0.7094, 0.8542, 0.7585], ["O", 0.0981, 0.2418, 0.7691], ["La", 0.8103, 0.0142, 0.9236], ["O", 0.5385, 0.6159, 0.8342], ["O", 0.2887, 0.4155, 0.805], ["O", 0.5347, 0.0295, 0.9675], ["O", 0.4932, 0.4908, 0.6369], ["O", 0.186, 0.1768, 0.6808], ["O", 0.4865, 0.1409, 0.804], ["O", 0.3473, 0.5648, 0.7114], ["La", 0.8023, 0.3835, 0.7714], ["O", 0.8145, 0.1147, 0.8655], ["O", 0.2157, 0.0143, 0.9094], ["O", 0.8388, 0.1815, 0.6356], ["La", 0.3743, 0.9431, 0.9273], ["O", 0.749, 0.1495, 0.7655], ["Si", 0.0102, 0.8465, 0.7974], ["La", 0.6989, 0.8361, 0.8555], ["La", 0.9913, 0.7963, 0.9304], ["O", 0.4698, 0.459, 0.9649], ["O", 0.1821, 0.8375, 0.963], ["La", 0.1672, 0.3191, 0.7178], ["O", 0.8575, 0.6839, 0.6364], ["O", 0.6471, 0.3419, 0.7288], ["O", 0.9133, 0.8718, 0.8225], ["O", 0.5881, 0.1278, 0.6852], ["O", 0.0308, 0.212, 0.905], ["O", 0.1798, 0.9547, 0.8083], ["La", 0.6266, 0.9906, 0.7282], ["La", 0.2121, 0.6676, 0.7236], ["O", 0.159, 0.3478, 0.633], ["Si", 0.5606, 0.4305, 0.734], ["La", 0.2523, 0.2324, 0.9343], ["O", 0.0848, 0.2014, 0.8485]]}, "structure_after_r2scan": {"lattice_angstrom": [[9.228, 5.328, 0.0], [-9.228, 5.328, 0.0], [0.0, 0.0, 45.716]], "sites_fractional": [["Si", 0.9977, 0.4969, 0.5972], ["Si", 0.1609, 0.8273, 0.5991], ["Si", 0.0084, 0.0032, 0.5978], ["Si", 0.1649, 0.3335, 0.5972], ["Si", 0.3303, 0.6622, 0.5986], ["Si", 0.3299, 0.1642, 0.5981], ["Si", 0.498, 0.4966, 0.6013], ["Si", 0.6668, 0.8331, 0.601], ["Si", 0.4955, 0.9967, 0.6003], ["Si", 0.6661, 0.3325, 0.6013], ["Si", 0.8348, 0.6689, 0.6003], ["Si", 0.8325, 0.1694, 0.6005], ["C", 0.1658, 0.6652, 0.5851], ["C", 0.3291, 0.9957, 0.5862], ["C", 0.1685, 0.1698, 0.5841], ["C", 0.3346, 0.4993, 0.5852], ["C", 0.4984, 0.8313, 0.5868], ["C", 0.4992, 0.3314, 0.5866], ["C", 0.666, 0.6651, 0.5873], ["C", 0.8357, 0.0008, 0.5872], ["C", 0.6632, 0.1644, 0.5868], ["C", 0.8319, 0.5001, 0.5866], ["C", 0.9993, 0.8324, 0.585], ["C", 0.9974, 0.3316, 0.5843], ["Si", 0.1668, 0.6668, 0.544], ["Si", 0.3325, 0.9989, 0.5445], ["Si", 0.1671, 0.1676, 0.5435], ["Si", 0.3342, 0.5, 0.5442], ["Si", 0.4997, 0.8328, 0.5449], ["Si", 0.5, 0.3331, 0.5449], ["Si", 0.6665, 0.6662, 0.5452], ["Si", 0.8337, 0.0001, 0.5451], ["Si", 0.6658, 0.1663, 0.5451], ["Si", 0.8325, 0.4998, 0.5447], ["Si", 0.9995, 0.8328, 0.5441], ["Si", 0.999, 0.3325, 0.5438], ["C", 0.1667, 0.5, 0.5307], ["C", 0.3333, 0.8333, 0.5307], ["C", 0.1667, 1.0, 0.5307], ["C", 0.3333, 0.3333, 0.5307], ["C", 0.5, 0.6667, 0.5307], ["C", 0.5, 0.1667, 0.5307], ["C", 0.6667, 0.5, 0.5307], ["C", 0.8333, 0.8333, 0.5307], ["C", 0.6667, 1.0, 0.5307], ["C", 0.8333, 0.3333, 0.5307], ["C", 0.0, 0.6667, 0.5307], ["C", 0.0, 0.1667, 0.5307], ["Si", 0.1667, 0.5, 0.4893], ["Si", 0.3333, 0.8333, 0.4893], ["Si", 0.1667, 1.0, 0.4893], ["Si", 0.3333, 0.3333, 0.4893], ["Si", 0.5, 0.6667, 0.4893], ["Si", 0.5, 0.1667, 0.4893], ["Si", 0.6667, 0.5, 0.4893], ["Si", 0.8333, 0.8333, 0.4893], ["Si", 0.6667, 1.0, 0.4893], ["Si", 0.8333, 0.3333, 0.4893], ["Si", 0.0, 0.6667, 0.4893], ["Si", 0.0, 0.1667, 0.4893], ["C", 0.1667, 0.6667, 0.4755], ["C", 0.3333, 0.0, 0.4755], ["C", 0.1667, 0.1667, 0.4755], ["C", 0.3333, 0.5, 0.4755], ["C", 0.5, 0.8333, 0.4755], ["C", 0.5, 0.3333, 0.4755], ["C", 0.6667, 0.6667, 0.4755], ["C", 0.8333, 0.0, 0.4755], ["C", 0.6667, 0.1667, 0.4755], ["C", 0.8333, 0.5, 0.4755], ["C", 0.0, 0.8333, 0.4755], ["C", 0.0, 0.3333, 0.4755], ["Si", 0.1667, 0.6667, 0.4342], ["Si", 0.3333, 0.0, 0.4342], ["Si", 0.1667, 0.1667, 0.4342], ["Si", 0.3333, 0.5, 0.4342], ["Si", 0.5, 0.8333, 0.4342], ["Si", 0.5, 0.3333, 0.4342], ["Si", 0.6667, 0.6667, 0.4342], ["Si", 0.8333, 0.0, 0.4342], ["Si", 0.6667, 0.1667, 0.4342], ["Si", 0.8333, 0.5, 0.4342], ["Si", 0.0, 0.8333, 0.4342], ["Si", 0.0, 0.3333, 0.4342], ["C", 1.0, 0.5, 0.4206], ["C", 0.1667, 0.8333, 0.4206], ["C", 0.0, 0.0, 0.4206], ["C", 0.1667, 0.3333, 0.4206], ["C", 0.3333, 0.6667, 0.4206], ["C", 0.3333, 0.1667, 0.4206], ["C", 0.5, 0.5, 0.4206], ["C", 0.6667, 0.8333, 0.4206], ["C", 0.5, 1.0, 0.4206], ["C", 0.6667, 0.3333, 0.4206], ["C", 0.8333, 0.6667, 0.4206], ["C", 0.8333, 0.1667, 0.4206], ["Si", 1.0, 0.5, 0.3791], ["Si", 0.1667, 0.8333, 0.3791], ["Si", 0.0, 0.0, 0.3791], ["Si", 0.1667, 0.3333, 0.3791], ["Si", 0.3333, 0.6667, 0.3791], ["Si", 0.3333, 0.1667, 0.3791], ["Si", 0.5, 0.5, 0.3791], ["Si", 0.6667, 0.8333, 0.3791], ["Si", 0.5, 1.0, 0.3791], ["Si", 0.6667, 0.3333, 0.3791], ["Si", 0.8333, 0.6667, 0.3791], ["Si", 0.8333, 0.1667, 0.3791], ["C", 0.1667, 0.6667, 0.3653], ["C", 0.3333, 0.0, 0.3653], ["C", 0.1667, 0.1667, 0.3653], ["C", 0.3333, 0.5, 0.3653], ["C", 0.5, 0.8333, 0.3653], ["C", 0.5, 0.3333, 0.3653], ["C", 0.6667, 0.6667, 0.3653], ["C", 0.8333, 0.0, 0.3653], ["C", 0.6667, 0.1667, 0.3653], ["C", 0.8333, 0.5, 0.3653], ["C", 0.0, 0.8333, 0.3653], ["C", 0.0, 0.3333, 0.3653], ["H", 0.1667, 0.6667, 0.3419], ["H", 0.3333, 0.0, 0.3419], ["H", 0.1667, 0.1667, 0.3419], ["H", 0.3333, 0.5, 0.3419], ["H", 0.5, 0.8333, 0.3419], ["H", 0.5, 0.3333, 0.3419], ["H", 0.6667, 0.6667, 0.3419], ["H", 0.8333, 0.0, 0.3419], ["H", 0.6667, 0.1667, 0.3419], ["H", 0.8333, 0.5, 0.3419], ["H", 0.0, 0.8333, 0.3419], ["H", 0.0, 0.3333, 0.3419], ["Si", 0.9984, 0.5035, 0.9988], ["Si", 0.169, 0.8329, 0.9993], ["Si", 0.0018, 0.0009, 0.9972], ["Si", 0.165, 0.3367, 0.0], ["Si", 0.3319, 0.6665, 0.999], ["Si", 0.3395, 0.1634, 0.0001], ["Si", 0.4946, 0.4926, 0.9998], ["Si", 0.6672, 0.8348, 0.9993], ["Si", 0.5038, 0.0024, 0.0037], ["Si", 0.6676, 0.3366, 0.0021], ["Si", 0.8286, 0.6663, 0.9986], ["Si", 0.8338, 0.1701, 0.0016], ["C", 0.1664, 0.6666, 0.0132], ["C", 0.3338, 0.9971, 0.0146], ["C", 0.1691, 0.1676, 0.0118], ["C", 0.3321, 0.5008, 0.0137], ["C", 0.5001, 0.8328, 0.0136], ["C", 0.5003, 0.3317, 0.0146], ["C", 0.6629, 0.6654, 0.0129], ["C", 0.8358, 0.0022, 0.0125], ["C", 0.6691, 0.17, 0.0158], ["C", 0.8334, 0.5032, 0.0135], ["C", 0.0002, 0.8341, 0.012], ["C", 0.9989, 0.3361, 0.0136], ["Si", 0.1665, 0.6665, 0.0546], ["Si", 0.3328, 0.999, 0.0555], ["Si", 0.167, 0.1666, 0.0542], ["Si", 0.3331, 0.5004, 0.0548], ["Si", 0.4995, 0.8322, 0.055], ["Si", 0.4999, 0.3332, 0.0554], ["Si", 0.6657, 0.6662, 0.0545], ["Si", 0.8342, 0.0002, 0.0546], ["Si", 0.6674, 0.1676, 0.0562], ["Si", 0.8336, 0.5011, 0.0549], ["Si", 0.9999, 0.8335, 0.0541], ["Si", 0.9999, 0.3342, 0.055], ["C", 0.1667, 0.5, 0.0687], ["C", 0.3333, 0.8333, 0.0687], ["C", 0.1667, 1.0, 0.0687], ["C", 0.3333, 0.3333, 0.0687], ["C", 0.5, 0.6667, 0.0687], ["C", 0.5, 0.1667, 0.0687], ["C", 0.6667, 0.5, 0.0687], ["C", 0.8333, 0.8333, 0.0687], ["C", 0.6667, 1.0, 0.0687], ["C", 0.8333, 0.3333, 0.0687], ["C", 0.0, 0.6667, 0.0687], ["C", 0.0, 0.1667, 0.0687], ["Si", 0.1667, 0.5, 0.1102], ["Si", 0.3333, 0.8333, 0.1102], ["Si", 0.1667, 1.0, 0.1102], ["Si", 0.3333, 0.3333, 0.1102], ["Si", 0.5, 0.6667, 0.1102], ["Si", 0.5, 0.1667, 0.1102], ["Si", 0.6667, 0.5, 0.1102], ["Si", 0.8333, 0.8333, 0.1102], ["Si", 0.6667, 1.0, 0.1102], ["Si", 0.8333, 0.3333, 0.1102], ["Si", 0.0, 0.6667, 0.1102], ["Si", 0.0, 0.1667, 0.1102], ["C", 0.1667, 0.6667, 0.1239], ["C", 0.3333, 0.0, 0.1239], ["C", 0.1667, 0.1667, 0.1239], ["C", 0.3333, 0.5, 0.1239], ["C", 0.5, 0.8333, 0.1239], ["C", 0.5, 0.3333, 0.1239], ["C", 0.6667, 0.6667, 0.1239], ["C", 0.8333, 0.0, 0.1239], ["C", 0.6667, 0.1667, 0.1239], ["C", 0.8333, 0.5, 0.1239], ["C", 0.0, 0.8333, 0.1239], ["C", 0.0, 0.3333, 0.1239], ["Si", 0.1667, 0.6667, 0.1652], ["Si", 0.3333, 0.0, 0.1652], ["Si", 0.1667, 0.1667, 0.1652], ["Si", 0.3333, 0.5, 0.1652], ["Si", 0.5, 0.8333, 0.1652], ["Si", 0.5, 0.3333, 0.1652], ["Si", 0.6667, 0.6667, 0.1652], ["Si", 0.8333, 0.0, 0.1652], ["Si", 0.6667, 0.1667, 0.1652], ["Si", 0.8333, 0.5, 0.1652], ["Si", 0.0, 0.8333, 0.1652], ["Si", 0.0, 0.3333, 0.1652], ["C", 1.0, 0.5, 0.1789], ["C", 0.1667, 0.8333, 0.1789], ["C", 0.0, 0.0, 0.1789], ["C", 0.1667, 0.3333, 0.1789], ["C", 0.3333, 0.6667, 0.1789], ["C", 0.3333, 0.1667, 0.1789], ["C", 0.5, 0.5, 0.1789], ["C", 0.6667, 0.8333, 0.1789], ["C", 0.5, 1.0, 0.1789], ["C", 0.6667, 0.3333, 0.1789], ["C", 0.8333, 0.6667, 0.1789], ["C", 0.8333, 0.1667, 0.1789], ["Si", 1.0, 0.5, 0.2203], ["Si", 0.1667, 0.8333, 0.2203], ["Si", 0.0, 0.0, 0.2203], ["Si", 0.1667, 0.3333, 0.2203], ["Si", 0.3333, 0.6667, 0.2203], ["Si", 0.3333, 0.1667, 0.2203], ["Si", 0.5, 0.5, 0.2203], ["Si", 0.6667, 0.8333, 0.2203], ["Si", 0.5, 1.0, 0.2203], ["Si", 0.6667, 0.3333, 0.2203], ["Si", 0.8333, 0.6667, 0.2203], ["Si", 0.8333, 0.1667, 0.2203], ["C", 0.1667, 0.6667, 0.2341], ["C", 0.3333, 0.0, 0.2341], ["C", 0.1667, 0.1667, 0.2341], ["C", 0.3333, 0.5, 0.2341], ["C", 0.5, 0.8333, 0.2341], ["C", 0.5, 0.3333, 0.2341], ["C", 0.6667, 0.6667, 0.2341], ["C", 0.8333, 0.0, 0.2341], ["C", 0.6667, 0.1667, 0.2341], ["C", 0.8333, 0.5, 0.2341], ["C", 0.0, 0.8333, 0.2341], ["C", 0.0, 0.3333, 0.2341], ["H", 0.1667, 0.6667, 0.2575], ["H", 0.3333, 0.0, 0.2575], ["H", 0.1667, 0.1667, 0.2575], ["H", 0.3333, 0.5, 0.2575], ["H", 0.5, 0.8333, 0.2575], ["H", 0.5, 0.3333, 0.2575], ["H", 0.6667, 0.6667, 0.2575], ["H", 0.8333, 0.0, 0.2575], ["H", 0.6667, 0.1667, 0.2575], ["H", 0.8333, 0.5, 0.2575], ["H", 0.0, 0.8333, 0.2575], ["H", 0.0, 0.3333, 0.2575], ["Si", 0.1809, 0.0467, 0.66], ["O", 0.1272, 0.4706, 0.6806], ["La", 0.9937, 0.5413, 0.8364], ["O", 0.3769, 0.9431, 0.8646], ["O", 0.7605, 0.3846, 0.8271], ["O", 0.0018, 0.9137, 0.7657], ["La", 0.5792, 0.2031, 0.8506], ["O", 0.3336, 0.6681, 0.9628], ["O", 0.667, 0.3394, 0.6369], ["O", 0.6599, 0.5541, 0.7589], ["La", 0.8312, 0.7665, 0.729], ["Si", 0.2652, 0.7692, 0.8698], ["O", 0.7174, 0.8485, 0.6986], ["O", 0.8136, 0.1774, 0.9645], ["La", 0.3948, 0.8866, 0.8031], ["La", 0.5092, 0.6676, 0.6741], ["O", 0.9727, 0.6344, 0.6843], ["O", 0.669, 0.322, 0.9657], ["O", 0.9871, 0.4623, 0.7335], ["Si", 0.6684, 0.182, 0.953], ["O", 0.9139, 0.8902, 0.8928], ["La", 0.8651, 0.049, 0.7896], ["O", 0.82, 0.6672, 0.963], ["La", 0.4959, 0.3049, 0.6697], ["O", 0.9037, 0.1824, 0.7025], ["O", 0.4765, 0.9821, 0.6358], ["La", 0.5224, 0.655, 0.7853], ["O", 0.0024, 0.0017, 0.9606], ["O", 0.2758, 0.6783, 0.8421], ["O", 0.9966, 0.5089, 0.9631], ["La", 0.3326, 0.2032, 0.7917], ["O", 0.4209, 0.8423, 0.6879], ["O", 0.9891, 0.6797, 0.7928], ["O", 0.6689, 0.8429, 0.9635], ["O", 0.3112, 0.017, 0.6758], ["O", 0.0232, 0.3817, 0.8029], ["O", 0.2524, 0.5558, 0.7695], ["Si", 0.9968, 0.7443, 0.6584], ["O", 0.6169, 0.8891, 0.812], ["O", 0.0142, 0.496, 0.6334], ["La", 0.3328, 0.4428, 0.8555], ["O", 0.0985, 0.7451, 0.8704], ["O", 0.3034, 0.6332, 0.6353], ["O", 0.3281, 0.4448, 0.9065], ["O", 0.2856, 0.7169, 0.9022], ["O", 0.1385, 0.8102, 0.6355], ["La", 0.1179, 0.4766, 0.9272], ["O", 0.3804, 0.2401, 0.8461], ["O", 0.409, 0.3204, 0.7425], ["O", 0.4155, 0.8528, 0.755], ["O", 0.6667, 0.8371, 0.6364], ["Si", 0.1527, 0.4871, 0.6466], ["O", 0.5944, 0.5176, 0.7021], ["La", 0.1399, 0.0004, 0.8613], ["Si", 0.1651, 0.401, 0.786], ["O", 0.0331, 0.4025, 0.8723], ["O", 0.1534, 0.3412, 0.9644], ["O", 0.3138, 0.1538, 0.634], ["La", 0.8697, 0.0268, 0.6647], ["O", 0.0467, 0.0188, 0.6331], ["O", 0.6165, 0.8248, 0.8993], ["La", 0.8585, 0.3667, 0.6879], ["O", 0.6394, 0.1475, 0.9189], ["La", 0.5029, 0.6455, 0.9338], ["Si", 0.9852, 0.23, 0.8731], ["Si", 0.4465, 0.9857, 0.6706], ["O", 0.0341, 0.8949, 0.6766], ["O", 0.3543, 0.148, 0.965], ["O", 0.7181, 0.8557, 0.7579], ["O", 0.1096, 0.2483, 0.7676], ["La", 0.8095, 0.0076, 0.9244], ["O", 0.5518, 0.6128, 0.8342], ["O", 0.3003, 0.4058, 0.8046], ["O", 0.5339, 0.0292, 0.9676], ["O", 0.4913, 0.489, 0.6372], ["O", 0.1923, 0.1764, 0.6809], ["O", 0.4973, 0.134, 0.8033], ["O", 0.3533, 0.5617, 0.7136], ["La", 0.8201, 0.3884, 0.7709], ["O", 0.8185, 0.1113, 0.8656], ["O", 0.2195, 0.0186, 0.9094], ["O", 0.8384, 0.1823, 0.6357], ["La", 0.3723, 0.9459, 0.9278], ["O", 0.7607, 0.152, 0.7649], ["Si", 0.0213, 0.8448, 0.7961], ["La", 0.716, 0.8361, 0.8549], ["La", 0.9903, 0.796, 0.9307], ["O", 0.4748, 0.4658, 0.9648], ["O", 0.1806, 0.8378, 0.9632], ["La", 0.1655, 0.3162, 0.717], ["O", 0.8555, 0.6849, 0.6365], ["O", 0.6691, 0.3496, 0.7274], ["O", 0.927, 0.8735, 0.8215], ["O", 0.5858, 0.1252, 0.6854], ["O", 0.0202, 0.2174, 0.9082], ["O", 0.191, 0.9505, 0.8074], ["La", 0.6299, 0.9911, 0.7281], ["La", 0.2218, 0.6683, 0.7247], ["O", 0.1591, 0.3486, 0.6331], ["Si", 0.5757, 0.4313, 0.7333], ["La", 0.2453, 0.2283, 0.9351], ["O", 0.0961, 0.202, 0.8532]]}, "definitions": "The barrier for holes is the channel's valence edge less the insulator's, and that for electrons is the insulator's conduction edge less the channel's. By our own rule, the glass's valence edge passes over one filled level for every 20 anions, which in oxides usually puts it 0.2 to 0.7 eV under the highest, and with nitrogen can put it further. Its conduction edge passes over up to as many empty levels that are spread over fewer than ten atoms.", "run_times": ["r²SCAN and HSE06 on the channel's crystal (8 atoms): 8 s on 16 vCPUs (Intel Xeon).", "melt, quench and vibrations of the glass with PET-MAD, 6 runs (98 atoms): 1,743 to 2,119 s each on 4 vCPUs (AMD EPYC).", "r²SCAN relaxation of the glass in the DFT code, 6 runs (98 atoms): 202 to 848 s each on 16 vCPUs (AMD EPYC, Intel Xeon).", "levels of the glass in the DFT code, once with HSE06 and twice with dielectric-dependent PBE0, 6 runs (98 atoms): 207 to 514 s each on 16 vCPUs (AMD EPYC).", "melt and quench of the insulator on the channel with PET-MAD, 10 runs (270 atoms): 756 to 2,192 s each on 16 vCPUs (AMD EPYC, Intel Xeon).", "r²SCAN relaxation of the stack in the DFT code, 10 runs (366 atoms): 169 to 411 s each on 16 vCPUs (AMD EPYC, Intel Xeon)."]}